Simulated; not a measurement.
{"formula": "BaLa2Cr2O7", "space_group": "I4/mmm", "property": "refractive index and optical absorption", "method": {"name": "r²SCAN+U by independent particles, moved to HSE06's gap, without excitons, local fields, phonons or spin–orbit coupling", "program": "dft", "known_error": "We have no test on magnets, and in our tests on 54 other crystals with direct gaps over 1.2 eV, it missed the refractive index measured below the gap by 3% on average."}, "notes": ["In a magnet one shift for all transitions is crude, and those within an ion's own shell, which colour many such crystals, are missing. r²SCAN+U misplaces the f levels of La, so the transitions from or to them are unreliable.", "The onsets share the error of HSE06's gap. In our tests on 44 magnetic insulators of 3d metals, HSE06 missed the measured gap, mostly an edge of absorption, by 0.7 eV on average, and was usually too wide.", "The remaining notes are on the crystal's structure and ground state.", "In our tests on oxides, the gap in r²SCAN with a U missed measured ones by 0.5 eV on average, and was about as often too wide as too narrow.", "r²SCAN+U can choose the wrong magnetic order, or give one to a crystal that really has none."], "caution": "Some of these results are doubtful; see the notes after them.", "values": {"refractive_index_at_long_wavelengths": 2.14, "electronic_permittivity": 4.58, "refractive_index_at_589_nm": 2.19, "refractive_index_at_589_nm_by_polarisation": {"across c": 2.17, "along c": 2.23}, "birefringence_at_long_wavelengths": 0.047, "birefringence_at_589_nm": 0.052, "abbe_number": 31, "onset_of_direct_absorption_at_1_per_μm_eV": 4.17, "onset_above_band_gap_eV": 0.46, "onset_of_direct_absorption_at_10_per_μm_eV": 4.82, "direct_absorption_at_589_nm_per_μm": 0, "efficiency_of_an_ideal_solar_cell_0.5_μm_thick_by_direct_absorption_percent": 0.0}, "structure": {"cell": {"a": 3.938, "c": 20.298}, "sites": [["Ba", "2a", 0, 0, 0], ["La", "4e", 0, 0, 0.1809], ["Cr", "4e", 0, 0, 0.4019], ["O", "2b", 0, 0, 0.5], ["O", "4e", 0, 0, 0.298], ["O", "8g", 0, 0.5, 0.1053]], "relaxed_in": "r²SCAN+U (U = 1 eV on Cr)", "starting_structure": "a guess, made by putting other elements into another crystal's structure, and relaxing or resizing it with learned potentials"}, "ground_state": {"method": "r²SCAN+U", "program": "dft", "energy_above_hull_meV_per_atom": 0, "magnetic_order": "antiferromagnetic"}, "notes_on_the_results": {"notes": ["Every transition is moved up by 1.28 eV, which makes the least direct gap 3.73 eV, as in HSE06. The band gap in HSE06 is 3.71 eV, and without phonons nothing is absorbed between the two.", "The transition across r²SCAN+U's least direct gap is forbidden or nearly so: its Kane energy 2|p|²/m is under 0.01 eV. The first transition at that point whose mean Kane energy is 1 eV or more lies 1.84 eV higher.", "Direct absorption that is under 1 per μm, but can still matter in a thick piece, begins at the least direct gap of 3.73 eV.", "Some polarisation reaches 1 per μm at 4.15 eV, and at 4.41 eV all of them do, a spread of 0.26 eV. By axis, it is first reached at 4.15 eV across c and 4.41 eV along c.", "Up to 11 eV, the mean ε₂, smoothed, has peaks of 1.0 at 5.0 eV, 6.2 at 7.2 eV and 6.1 at 8.7 eV.", "The order of its spins splits polarisations that the given structure makes alike, so the spread of the onsets is unsure, and the birefringence may owe something to that order."]}, "run_times": {"this_property": ["HSE06 single point (24 atoms, 36 k-points, spin-polarised): 3.7 min on 16 vCPUs (Intel Xeon).", "r²SCAN+U single point with independent-particle optics, 2 runs (24 atoms, 189 k-points, spin-polarised): 1.8 min (1 k-point for the optics, 112 empty bands) and 38 min (147 empty bands) on 16 vCPUs.", "Together these used 12 vCPU-hours."]}}